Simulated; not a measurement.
{"formula": "BaCr2P2", "space_group": "I4/mmm", "property": "electric field gradients and quadrupole couplings", "method": {"name": "r²SCAN", "program": "dft", "known_error": "In our tests on 74 crystals, none a known magnet or with a U, 83 quadrupole couplings lay typically 10% from the measured ones, but small ones can be far off, and in four salts with nearly degenerate d orbitals Fe's Mössbauer splittings were mostly 1.6 to 3 times too large."}, "notes": ["The gradients are for atoms at rest. Vzz is the tensor's principal value of largest size. A coupling is the size of eQVzz/h, for the isotope's tabulated quadrupole moment Q (Stone, IAEA, INDC(NDS)-0833, 2021).", "The gradients are those of the magnetic state, whose order, uneven filling of the orbitals or slight distortion can give a site a gradient or an asymmetry that the structure's symmetry forbids. Where it makes a site's atoms differ, the largest is given. An NQR line leaves out the hyperfine field of that order, which would split it.", "The remaining notes are on the crystal's structure and ground state.", "r²SCAN can give a metal moments that are too large, or that the real one lacks, and can choose the wrong order.", "r²SCAN's large moments on Cr made several metals' volumes over 5% too large in our tests."], "caution": "Some of these results are doubtful; see the notes after them.", "structure": {"cell": {"a": 4.024, "c": 12.7}, "sites": [["Ba", "2a", 0, 0, 0], ["Cr", "4d", 0, 0.5, 0.25], ["P", "4e", 0, 0, 0.3529]], "relaxed_in": "r²SCAN", "starting_structure": "a calculated one, made by putting other elements into a structure from the Materials Project or the Crystallography Open Database and relaxing it with the learned potential PET-OMat"}, "values": {"sites": {"Ba": {"Vzz_1e21_V_per_m2": -7.05, "asymmetry": 0.0, "Vzz_axis": "along c", "isotope": "137Ba", "quadrupole_coupling_size_MHz": 40.2, "highest_NQR_line_MHz": 20.1}, "Cr": {"Vzz_1e21_V_per_m2": 2.74, "asymmetry": 0.0, "isotope": "53Cr", "quadrupole_coupling_size_MHz": 9.92, "highest_NQR_line_MHz": 4.96}, "P": {"Vzz_1e21_V_per_m2": 1.98, "asymmetry": 0.0}}}, "ground_state": {"method": "r²SCAN", "program": "dft", "energy_above_hull_meV_per_atom": 0, "magnetic_order": "antiferromagnetic"}, "notes_on_the_results": {"notes": ["At Cr and P, a coarser mesh of k-points may change the gradient by up to a quarter, or by 0.04 × 10²¹ V/m² where it is small."]}, "run_times": {"this_property": ["r²SCAN single point with electric field gradients, 2 runs (10 atoms, spin-polarised): 16 s (968 k-points) and 19 s (1,936 k-points) on 16 vCPUs (AMD EPYC)."]}}